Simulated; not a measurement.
{"formula": "Na3LiCoTeO6", "space_group": "C2", "property": "magnetic ground state among collinear orders", "method": {"name": "r²SCAN+U (U = 2.3 eV on Co)", "program": "dft", "known_error": "On oxides and halides with a U in our tests, it told rightly whether a magnet has a net moment or is an antiferromagnet in 158 of 184, missed measured ordered moments by 0.3 μB on average, and gave an order to 10 of 11 that really have none. Its competing phases and elements may have used any of our builds. Put on one zero, their energies agreed within 0.13 meV per atom in nine of ten, but about one magnetic run in fifty ended in another state."}, "notes": ["The moments are spins alone, and a site's is that within a sphere whose radius is about 0.4 of its atom's shortest bond.", "A label such as O1 counts that element's sites, in the structure's order.", "The values with spin–orbit coupling rest on a further run, with no atom moved and the spins started along c. All the others leave it out.", "In our tests on oxides, the gap in r²SCAN with a U missed measured ones by 0.5 eV on average, and was about as often too wide as too narrow."], "caution": "Some of these results are doubtful; see the notes after them.", "values": {"magnetic_order": "ferromagnetic", "kind_of_order_is_decided_in_this_method": false, "net_moment_μB_per_formula_unit": 3.0, "magnetisation_T": 0.27, "site_moments_μB": {"Co": 2.62, "O1": 0.04, "O2": 0.04, "O3": 0.04}, "with_spin_orbit": {"sizes_of_spin_moments_μB": {"Co": 2.62}, "net_spin_moment_μB_per_formula_unit": 3.0}, "without_it_on_the_same_k_points": {"sizes_of_spin_moments_μB": {"Co": 2.62}, "net_spin_moment_μB_per_formula_unit": 3.0}, "list_of_orders": [{"order": "spins opposed in 2/3 of the Co–Co pairs at 5.33 Å, none at 5.60 Å and all at 6.37 Å", "energy_meV_per_magnetic_atom": -0.2}, {"order": "spins opposed in 2/3 of the Co–Co pairs at 5.33 Å, all at 5.60 Å and none at 6.37 Å", "energy_meV_per_magnetic_atom": -0.2}, {"order": "spins opposed in 2/3 of the Co–Co pairs at 5.33 Å, all at 5.60 Å and all at 6.37 Å", "energy_meV_per_magnetic_atom": -0.2}, {"order": "spins opposed in 2/3 of the Co–Co pairs at 5.33 Å, none at 5.60 Å and none at 6.37 Å", "energy_meV_per_magnetic_atom": -0.1}, {"order": "parallel spins", "energy_meV_per_magnetic_atom": 0}]}, "structure": {"cell": {"a": 5.333, "b": 9.218, "c": 5.604, "beta": 108.81}, "sites": [["Na", "2a", 0, 0, 0], ["Na", "2a", 0, 0.3189, 0], ["Na", "2a", 0, 0.6717, 0], ["Li", "2b", 0, 0.1623, 0.5], ["Co", "2b", 0, 0.8307, 0.5], ["Te", "2b", 0, 0.4967, 0.5], ["O", "4c", 0.2139, 0.6504, 0.7068], ["O", "4c", 0.2254, 0.3462, 0.7062], ["O", "4c", 0.2334, 0.4932, 0.2959]], "relaxed_in": "r²SCAN+U (U = 2.3 eV on Co)", "starting_structure": "a calculated one from the Open Quantum Materials Database"}, "ground_state": {"method": "r²SCAN+U", "program": "dft", "energy_above_hull_meV_per_atom": 0}, "notes_on_the_results": {"notes": ["By their coarse meshes of k-points, the list's energies can be several meV off.", "The lowest orders that were compared lie within 1 meV per magnetic atom of each other, so in this method the crystal would order only below about 10 K, if at all, unless other pairs of spins couple more strongly.", "The magnetic order is undecided, since the lowest states are too close to rank with confidence. One of them has opposed spins and no net moment, and the values are for another.", "No state is clearly lower than this one, of those found from seven collinear starts. The list's distances and energies, per Co, are from rougher runs with fewer k-points, on the structure relaxed from parallel spins. With the full k-points, and relaxed only where that promised a gain, the best other state lies 0.2 meV per Co lower. That is so slight that parallel spins are shown by convention. In the rougher runs, an opposed order at −0.2 meV per Co has a gap in r²SCAN+U that is 0.06 eV narrower than parallel spins'. The list leaves out further states, from 0.0 up.", "The electrons with a U may settle in several states, and this is the lowest that a search found in this cell."]}}